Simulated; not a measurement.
{"formula": "Pd2Be", "space_group": "I4/mmm", "property": "Bader charges", "method": {"name": "r²SCAN, with Bader's analysis of the density", "program": "our DFT code", "known_error": "In our tests on over 100 crystals, our DFT code's and VASP's mean charges of an element differed by 0.01 e in the median, and by about 0.3 e at most, in perchlorates, where our DFT code's match a calculation with all the electrons."}, "notes": ["A Bader charge is not an oxidation state: in a salt it's usually smaller, and in an alloy it also counts how the atoms share the space.", "Our own script averages the atoms' charges, and gives any maximum of the density on a bond between two like atoms of a non-metal or metalloid to those atoms.", "Electrons between the atoms, as in an electride, count as an atom's unless the density has a maximum there."], "caution": "The crystal's structure or ground state is in some doubt; see the notes after the results.", "structure": {"cell": {"a": 2.754, "c": 9.789}, "sites": [["Pd", "4e", 0, 0, 0.3563], ["Be", "2a", 0, 0, 0]], "relaxed_in": "r²SCAN", "starting_structure": "a calculated one from the Materials Project"}, "values": {"mean_charges_e": {"Pd": -0.78, "Be": 1.56}, "mean_basin_volumes_Å3": {"Pd": 17.4, "Be": 2.3}}, "ground_state": {"method": "r²SCAN", "program": "our DFT code", "energy_above_hull_meV_per_atom": 0, "magnetic_order": "none"}, "notes_on_the_results": {"notes": ["The remaining notes are on the crystal's structure and ground state.", "Learned potentials relaxed some other structures of this formula and put them higher, and DFT didn't calculate them, so one may still be lower."]}, "run_times": {"this_property": ["Our DFT code, r²SCAN single point with Bader charges (3 atoms, 6,561 k-points): 8 s on 4 vCPUs (AMD EPYC)."]}}